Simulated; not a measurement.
{"formula": "Eu2FeH6", "space_group": "Fm-3m", "property": "dielectric response", "method": {"name": "r²SCAN+U (U = 2.5 eV on Fe) finite displacements for the vibrations and the Born charges, by forces and Berry phases, and HSE06 perturbation theory for the electronic permittivity, at 0 K, in its magnetic order", "program": "dft", "known_error": "In our tests of this method on magnetic insulators in which HSE06 gave a value, most of them with a U, the electronic permittivity was typically 5% from the measured one (12 crystals, whose mean errors reached 10%), and the static one typically 7% (15, many measured at room temperature, whose mean errors reached 21%)."}, "notes": ["Perturbation theory here doesn't take r²SCAN with spin, so the electronic permittivity is HSE06's, on the same structure. In our tests HSE06's electronic permittivity was 5% below the measured one in MnO, but 20 and 51% above it in two compounds of Eu.", "The indices and the reflectance, at normal incidence, hold well below the gap and above the vibrations, and the polarisability is by Clausius and Mossotti's relation.", "Tensors have x along a and y in the plane of a and b, and a Born tensor is that of the atom at its site's listed position, with a row for each direction of the field.", "The listed frequencies are harmonic, at Γ and transverse, with each degenerate set given once. Stability away from Γ wasn't calculated.", "The remaining notes are on the crystal's structure and ground state.", "r²SCAN can make the volume of a compound of divalent Eu 5% too small.", "r²SCAN puts europium's filled 4f states too high, so the real gap may be much wider than r²SCAN's.", "r²SCAN can choose the wrong magnetic order, or give one to a crystal that really has none."], "caution": "Some of these results are doubtful; see the notes after them.", "structure": {"cell": {"a": 7.264}, "sites": [["Eu", "8c", 0.25, 0.25, 0.25], ["Fe", "4a", 0, 0, 0], ["H", "24e", 0.2225, 0, 0]], "relaxed_in": "r²SCAN", "starting_structure": "a calculated one from the Materials Project"}, "values": {"static_permittivity": 11.4, "electronic_permittivity": 4.85, "ionic_permittivity": 6.54, "refractive_index": 2.2, "principal_refractive_indices": [2.203, 2.203, 2.203], "birefringence": 0.0, "reflectance_below_the_gap": 0.141, "electronic_polarisability_Å3_per_formula_unit": 12.9, "static_permittivity_tensor": [[11.4, 0, 0], [0, 11.4, 0], [0, 0, 11.4]], "electronic_permittivity_tensor": [[4.85, 0, 0], [0, 4.85, 0], [0, 0, 4.85]], "born_charges_e": [{"site": "Eu", "mean": 2.37}, {"site": "Fe", "mean": -1.72}, {"site": "H", "mean": -0.5, "tensor": [[-0.83, 0, 0], [0, -0.34, 0], [0, 0, -0.34]]}], "infrared_active_frequencies_cm-1": [174, 920, 1473], "permittivity_that_each_adds": [6.01, 0.25, 0.28], "other_optical_frequencies_cm-1": [105, 573, 894, 963, 1515, 1561], "highest_polar_longitudinal_frequency_cm-1": 1517}, "ground_state": {"method": "r²SCAN", "program": "dft", "energy_above_hull_meV_per_atom": 0, "magnetic_order": "ferromagnetic"}, "notes_on_the_results": {"notes": ["In r²SCAN the gap is under 0.3 eV, so the crystal was relaxed again in r²SCAN+U, with a U of 2.5 eV on Fe. These results are for that crystal, and the structure that is given is the one from which it began. The new cell is 0.7% larger, and its gap on the k-mesh is 0.38 eV.", "Of the 6.54 that the ions add to the mean permittivity, 6.01 comes from the vibration at 174 cm⁻¹ (kinetic energy 78% Fe and 17% Eu). The polar vibrations' mean frequency, weighted by what each adds and taken over inverse squares, is 182 cm⁻¹.", "The lowest optical vibration's kinetic energy is 100% Eu, and the highest one's 100% H.", "Where the gap without exact exchange is narrow or closed, as it is here, HSE06's electronic permittivity can be far off.", "The structure's symmetry forbids piezoelectricity.", "For comparison, the crystal was relaxed again and calculated wholly in PBEsol, with a U of 8.8 eV on Eu and 3.5 eV on Fe. Against the new cell's, its volume there is 0.3% smaller. Its gap on the k-mesh is then 2.56 eV. That gives a mean electronic permittivity of 4.99 and a static one of 11.1, with the lowest vibration at 109 cm⁻¹. That relaxation, and any run in PBEsol with phonons or Berry phases, count in this record's times, but not in its values."]}, "run_times": {"this_property": ["r²SCAN+U single point, 3 runs (9 atoms, spin-polarised): from 7 s (5×5×5 k-mesh) to 8 s (8×8×8 k-mesh) on 4 vCPUs, summing to 22 s.", "r²SCAN+U relaxation (9 atoms, 6×6×6 k-mesh, spin-polarised, 5 steps): 11 s on 4 vCPUs (AMD EPYC).", "r²SCAN+U single point with band energies, 3 runs (9 atoms, 7×7×7 k-mesh, spin-polarised): from 8 s (bands at 24 k-points) to 10 s (bands at 69 k-points) on 4 vCPUs (AMD EPYC), summing to 26 s.", "r²SCAN+U finite-difference Γ-point phonons with their ground state (9 atoms, 7×7×7 k-mesh, spin-polarised): 49 s on 16 vCPUs (AMD EPYC).", "r²SCAN+U single point with Berry-phase polarisation, 6 runs (9 atoms, 7×7×7 k-mesh, spin-polarised): 8 to 27 s each on 4 vCPUs (AMD EPYC), summing to 96 s.", "HSE06 single point (9 atoms, 5×5×5 k-mesh, spin-polarised): 16 s on 16 vCPUs (Intel Xeon).", "HSE06 DFPT permittivity and Born charges with their ground state (9 atoms, 5×5×5 k-mesh, further k-points of its own for the field's response, spin-polarised): 93 s on 32 vCPUs (AMD EPYC).", "PBEsol+U single point, 2 runs (9 atoms, spin-polarised): 5 s (5×5×5 k-mesh) and 5 s (432 k-points) on 4 vCPUs (AMD EPYC).", "PBEsol+U relaxation (9 atoms, 5×5×5 k-mesh, spin-polarised, 4 steps): 8 s on 4 vCPUs (AMD EPYC).", "PBEsol+U single point with band energies, 3 runs (9 atoms, 432 k-points, spin-polarised): from 6 s (bands at 11 k-points) to 7 s (bands at 13 k-points) on 4 vCPUs (AMD EPYC), summing to 20 s.", "PBEsol+U DFPT Γ-point phonons, permittivity and Born charges with their ground state (9 atoms, 6×6×6 k-mesh, further k-points of its own for the field's response, spin-polarised): 28 s on 16 vCPUs (AMD EPYC).", "Together these used 87 vCPU-minutes."]}}